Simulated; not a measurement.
{"material": "amorphous Hf₃₉La₂₆Al₂₄Ta₁₁ oxide", "nominal_atomic_percent": {"Al": 8.56, "Hf": 13.9, "La": 9.27, "O": 64.35, "Ta": 3.92}, "how_its_cells_were_made": "The learned potential PET-MAD-S 1.6 cooled 6 melts of about 101 atoms (starting temperature 4200 to 4500 K) at 93 to 98 K/ps, with its pressure corrected to DFT's, to 45% of their starting temperature, and then to 300 K in a few ps. VASP, in r²SCAN+rVV10 without spin, then relaxed each glass's atoms and volume at 0 K. Springs kept the hot anions from pairing. So fast a quench leaves more disorder than a real glass has, and the composition may really crystallise or unmix.", "cell": "Number 4 of 6. One cell's values scatter about the glass's.", "atoms_in_the_cell": {"Al": 9, "Hf": 14, "La": 9, "O": 65, "Ta": 4}, "structure": {"method": "A learned potential's quench, last relaxed in r²SCAN+rVV10 by our DFT code.", "cubic_cell_side_angstrom": 11.069, "positions_angstrom": {"Al": [[9.51, 9.01, 9.46], [1.77, 5.25, 5.9], [10.63, 6.67, 10.6], [2.64, 8.32, 5.51], [9.23, 9.92, 3.1], [10.18, 0.42, 0.11], [0.39, 7.26, 7.67], [4.45, 7.3, 3.51], [1.27, 9.84, 7.81]], "Hf": [[8.66, 6.06, 7.58], [4.05, 3.99, 10.67], [1.82, 1.44, 9.68], [9.91, 4.48, 4.26], [6.62, 4.38, 2.37], [7.48, 10.95, 8.81], [6.69, 1.66, 4.11], [0.16, 3.63, 7.78], [3.94, 4.45, 3.69], [11.03, 7.94, 4.52], [2.69, 6.65, 0.9], [9.96, 0.4, 5.79], [8.15, 2.97, 6.75], [9.43, 1.78, 2.64]], "La": [[7.63, 9.0, 5.82], [1.69, 9.75, 1.83], [4.28, 9.75, 9.85], [1.77, 1.7, 5.21], [5.07, 6.12, 7.12], [5.16, 2.68, 8.03], [8.76, 7.05, 1.92], [8.14, 3.63, 10.33], [6.03, 10.07, 1.89]], "O": [[3.94, 1.61, 6.1], [10.23, 5.08, 0.28], [3.61, 0.15, 0.79], [0.77, 0.11, 10.88], [7.8, 8.83, 3.07], [6.52, 1.83, 6.08], [7.5, 6.01, 9.3], [6.3, 10.76, 10.4], [3.43, 4.72, 5.61], [9.92, 2.15, 0.55], [0.01, 8.92, 8.65], [7.57, 2.56, 2.15], [4.45, 8.77, 2.66], [9.26, 4.09, 8.36], [5.6, 10.66, 7.76], [5.18, 1.15, 2.77], [10.44, 6.26, 3.64], [7.19, 6.95, 6.56], [0.62, 3.96, 5.48], [6.61, 8.13, 0.45], [2.42, 10.78, 8.74], [3.33, 9.96, 5.97], [2.71, 2.96, 3.44], [10.75, 3.48, 2.53], [8.19, 0.33, 3.59], [8.27, 5.03, 3.19], [3.07, 6.25, 2.84], [10.76, 1.1, 4.06], [9.09, 4.79, 6.04], [4.13, 4.66, 8.74], [5.18, 7.59, 9.09], [10.12, 2.18, 6.83], [4.5, 5.97, 0.13], [2.01, 4.77, 0.3], [10.34, 6.5, 8.88], [5.7, 3.49, 4.04], [6.72, 4.32, 7.26], [3.62, 2.15, 9.87], [8.1, 8.98, 8.4], [10.12, 7.35, 6.43], [10.49, 8.71, 2.66], [5.53, 5.92, 3.22], [0.4, 3.07, 9.83], [9.24, 10.76, 9.92], [1.87, 2.3, 0.85], [5.91, 3.47, 10.33], [4.23, 7.54, 5.24], [0.85, 7.2, 0.56], [7.57, 1.93, 8.57], [7.15, 5.45, 0.75], [2.45, 0.49, 3.15], [8.32, 11.04, 6.79], [0.56, 10.87, 6.59], [4.44, 3.56, 1.66], [1.64, 8.99, 4.15], [1.57, 6.8, 5.21], [8.61, 2.67, 4.59], [1.87, 8.27, 7.19], [3.1, 8.48, 0.3], [5.95, 10.65, 4.71], [1.61, 2.28, 7.78], [9.46, 7.96, 10.87], [9.71, 9.6, 4.87], [1.14, 5.49, 7.54], [9.69, 10.99, 1.71]], "Ta": [[0.43, 3.62, 0.66], [3.46, 1.59, 2.03], [4.78, 11.04, 6.1], [6.17, 6.72, 10.47]]}}, "density": {"method": "The volume that VASP's r²SCAN+rVV10 gave after the learned potential's quench.", "known_error": "It was 4% from the measured density (root mean square) in 45 oxide glasses and dense films.", "g_per_cm3": 7.05}, "thermal_conductivity": {"method": "Calculated by the harmonic theory of Allen and Feldman, in r²SCAN+rVV10 without spin, by our plane-wave PAW DFT code. That relaxed the cell's atoms again at its volume, to 0.003 eV/Å, and found its force constants by perturbation theory, at 500 eV and Γ. They were interpolated to 4×4×4 wavevectors, with the long-ranged forces of the Born charges. A mode's diffusivity sums its couplings to the others by the heat flux, and we gave that sum's delta function a Gaussian's standard deviation of 1.1 meV, which is four spacings of the lower half of the modes. The modes have Bose–Einstein statistics, and the structure is frozen at every temperature. Anharmonicity, the long free paths of sound waves, any electrons' heat and a film's interfaces are left out.", "known_error": "It usually reads low, and it failed its check on films. For about 55 bulk oxide glasses at room temperature, it gave a median 0.8 of the measured value, and 0.65 to 1.1 for eight in ten. About a quarter of those were measured as diffusivities, which we multiplied by our own heat capacities. For 19 oxide and nitride films the median was 0.8 too, but that range was 0.5 to 1.6, and it predicted the changes between one laboratory's films no better than assuming none. In–Zn and In–Ga–Zn oxides read 0.45 to 0.75, and no oxide of Hf or Zr could be checked. Other temperatures are nearly unchecked, and the cold values can be much lower still, as Si₃N₄'s was at 100 K.", "at_300_k_w_per_m_k": 0.757, "along_x_y_and_z_at_300_k_w_per_m_k": [0.737, 0.816, 0.718], "by_temperature_w_per_m_k": {"100 K": 0.383, "150 K": 0.523, "200 K": 0.627, "250 K": 0.702, "300 K": 0.757, "400 K": 0.826, "500 K": 0.865, "600 K": 0.888}}, "dielectric_response": {"method": "Perturbation theory in r²SCAN+rVV10 by our DFT code, on a shifted 2×2×2 mesh, with the ions' part from the harmonic modes at Γ. One soft mode can dominate that part in a cell.", "known_error": "These weren't themselves checked against measurements. In 356 oxide cells both constants were a median 2% above those of a method in VASP, whose static constant erred by about 25% against measured oxides. That one was 1.6 to 1.8 times too high for five of nine films with much La or Zr, and only 0.4 to 0.6 of the four highest measured constants, those of Nb₂O₅, SrTa₂O₆, LaLuO₃ and a bismuth borate.", "electronic_dielectric_constant": 3.93, "static_dielectric_constant": 19.5, "mean_born_charges_e": {"Al": 2.87, "Hf": 4.83, "La": 4.22, "O": -2.36, "Ta": 5.44}}, "run_times": ["r²SCAN+rVV10 relaxation, perturbation theory with a field and Allen–Feldman sums in our DFT code (101 atoms): 738 s on 16 vCPUs (AMD EPYC)."]}